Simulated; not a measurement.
{"formula": "BaSnF4", "space_group": "P4/nmm", "property": "point defect", "of": {"defect": "interstitial F"}, "method": {"name": "r²SCAN+rVV10 supercell at one k-point, searched from several starting structures in PBEsol, corrected for its size, and set against HSE06's band edges", "program": "VASP 6.6.1, with our DFT code for the band edges and the permittivity, and pydefect 0.10.1 for the correction", "known_error": "This sort of defect wasn't checked systematically, but donors' levels deeper than 0.1 eV were 0.4 eV from measured ones on average, and anion vacancies' 0.6 eV; formation energies were 0.5 eV off for Schottky and Frenkel pairs, nearly all in halides, and a like calculation of neutral oxygen vacancies was 0.8 eV off."}, "notes": ["Charges from +1 to −1 were calculated, in a supercell of 60 atoms whose images lie 9.6 Å apart. There, at one mean-value k-point, away from Γ, VASP relaxed nine defect structures with PBEsol, and then, with r²SCAN+rVV10, the best at each charge that the defect held. A relaxation stops, often at its first step in the second functional, once it is predicted to gain under 4 meV more in the first or 8 meV in the second, and that gain is counted. One that runs out of steps may have up to 50 meV left. The size correction (after Kumagai and Oba) uses a static permittivity of 8 to 34 by axis.", "Only its likeliest places were calculated, so a lower one may have been missed. Only the nearest neighbours are listed, so longer bonds may be left out.", "The remaining notes are on the crystal's structure and ground state.", "The gap of a halide in r²SCAN+rVV10 is typically 25 to 35% too narrow, by our tests."], "caution": "Some of these results are doubtful; see the notes after them.", "structure": {"origin_choice": 2, "cell": {"a": 4.307, "c": 10.822}, "sites": [["Ba", "2c", 0.25, 0.25, 0.1367], ["Sn", "2c", 0.25, 0.25, 0.6199], ["F", "2a", 0.75, 0.25, 0], ["F", "2c", 0.25, 0.25, 0.8116], ["F", "4f", 0.75, 0.25, 0.3186]], "relaxed_in": "r²SCAN+rVV10", "starting_structure": "a calculated one from the Materials Project"}, "values": {"stable_charges": null, "transition_levels": null, "formation_energy_with_fermi_level_at_valence_band_top_eV": null, "formation_energy_with_fermi_level_in_mid_gap_eV": null}, "ground_state": {"method": "r²SCAN+rVV10", "program": "our DFT code", "energy_above_hull_meV_per_atom": 0, "magnetic_order": "none"}, "notes_on_the_results": {"notes": ["The band edges are HSE06's, by our DFT code, 4.4 eV apart. Aligned by the mean electrostatic potential, HSE06's valence-band top lies 0.43 eV below r²SCAN+rVV10's, and its conduction-band bottom 0.19 eV above r²SCAN+rVV10's, whose gap is 3.78 eV with the supercell's settings. These values leave out spin–orbit coupling, which narrows the ground state's gap by 0.02 eV. Unless it is said below, a deep level stays put while those edges move, so its depth changes by that edge's shift.", "The defect's levels aren't settled, since at a charge of +1 the whole cell rearranged. Started from the same rearrangement, the perfect supercell gains nothing that matters in PBEsol, so the rearrangement is the defect's own, and reaches too far for this cell.", "The study goes on without counting those runs of the defect, so none of the numbers below is settled. As the Fermi level rises through the gap, the defect's charge goes from +1 to −1. (+1/−1) lies 1.95 eV above the valence-band top and 2.46 eV below the conduction-band bottom. It takes more than one electron at once (negative U), and there the charge 0 lies 0.84 eV higher. A missing state could only deepen the acceptor level.", "At a charge of −1, it has 2 Sn at 2.30 Å, 5 F at 2.45 to 2.80 Å and 1 Ba at 2.66 Å, and one F atom has moved 1.3 Å away from it. At a charge of +1, it has 1 Sn at 1.93 Å.", "Formation energy, not settled: 0.38 eV with the Fermi level in mid-gap (−1.31 eV at the valence-band top and −1.82 eV at the conduction-band bottom), under the conditions of growth that favour the defect most, with a chemical potential, counted from the element at 0 K, of −3.53 eV for F, in equilibrium with solid BaSnF₆ from the Materials Project. Under the conditions that favour it least, it costs 0.30 eV more. Where the energy is below zero, the defect would form until it had moved the Fermi level.", "At a charge of +1 at least one starting structure didn't settle, or rearranged the whole cell, and is left out."]}, "run_times": {"this_property": ["Our DFT code, r²SCAN single point, 2 runs (12 atoms): 11 s (64 k-points) and 20 s (196 k-points) on 4 vCPUs (AMD EPYC).", "Our DFT code, r²SCAN single point with band energies, 5 runs (12 atoms): from 8 s (64 k-points, bands at 4 k-points) to 13 s (64 k-points, bands at 42 k-points) on 4 vCPUs (AMD EPYC), summing to 50 s.", "Our DFT code, HSE06 single point with band energies (12 atoms, 36 k-points, bands at 3 k-points): 40 s on 16 vCPUs (AMD EPYC).", "Our DFT code, r²SCAN DFPT Γ-point phonons, permittivity and Born charges with their ground state (12 atoms, 64 k-points, further k-points of its own for the field's response): 21 s on 16 vCPUs (AMD EPYC).", "pydefect, finite-size charge corrections, 10 runs: 2 to 3 s each on 4 vCPUs (AMD EPYC), summing to 28 s.", "Its runs, timed or not, include those on the perfect crystal, and any on an element, but not those behind its hull of competing phases."]}}